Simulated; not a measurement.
{"material": "amorphous Si₇₆Zr₂₄ oxynitride with 25% N", "nominal_atomic_percent": {"N": 16.0, "O": 48.0, "Si": 27.36, "Zr": 8.64}, "how_its_cells_were_made": "The learned potential PET-MAD-S 1.6 cooled 6 melts of about 100 atoms (starting temperature 3900 to 4200 K) at 86 to 93 K/ps, with its pressure corrected to DFT's, to 45% of their starting temperature, and then to 300 K in a few ps. VASP, in r²SCAN+rVV10 without spin, then relaxed each glass's atoms and volume at 0 K. Springs kept the hot anions from pairing. So fast a quench leaves more disorder than a real glass has, and the composition may really crystallise or unmix.", "cell": "Number 3 of 6. One cell's values scatter about the glass's.", "atoms_in_the_cell": {"N": 16, "O": 48, "Si": 27, "Zr": 9}, "structure": {"method": "A learned potential's quench, last relaxed in r²SCAN+rVV10 by our DFT code.", "cubic_cell_side_angstrom": 11.135, "positions_angstrom": {"N": [[2.82, 1.34, 5.53], [4.76, 6.5, 4.92], [8.72, 8.5, 9.55], [3.63, 2.65, 0.93], [3.15, 8.13, 2.18], [10.52, 6.67, 4.88], [7.44, 11.1, 4.05], [5.04, 4.25, 10.56], [7.55, 4.23, 1.66], [4.15, 5.75, 7.68], [3.04, 4.35, 5.36], [0.81, 6.98, 0.97], [0.63, 3.44, 4.97], [1.96, 2.53, 3.08], [10.44, 4.14, 2.39], [7.02, 3.26, 7.85]], "O": [[11.08, 5.43, 10.13], [6.16, 8.75, 4.3], [4.02, 5.13, 1.8], [0.44, 1.03, 7.09], [3.73, 10.62, 10.34], [5.92, 1.12, 11.12], [1.39, 5.25, 3.2], [2.24, 4.8, 11.02], [5.44, 1.78, 6.01], [9.66, 10.99, 5.82], [9.49, 8.13, 6.85], [1.1, 1.15, 0.89], [4.7, 10.55, 6.55], [9.69, 10.81, 8.54], [7.22, 6.75, 0.52], [6.26, 0.3, 8.53], [1.16, 10.89, 9.74], [2.11, 6.9, 9.58], [7.6, 6.77, 5.32], [5.69, 8.89, 8.25], [4.77, 8.21, 10.7], [6.23, 6.59, 9.14], [6.12, 2.01, 2.87], [2.79, 0.41, 7.93], [9.14, 1.87, 7.33], [10.21, 10.53, 0.0], [9.5, 3.7, 9.14], [1.53, 10.08, 5.97], [5.8, 9.9, 1.97], [1.28, 7.32, 6.99], [2.11, 7.07, 4.74], [1.48, 9.66, 0.82], [8.08, 1.75, 9.82], [3.27, 0.23, 1.98], [2.62, 9.03, 8.53], [6.36, 6.46, 2.94], [8.88, 6.5, 2.42], [9.38, 6.14, 8.37], [0.34, 4.75, 7.57], [8.75, 2.03, 2.8], [11.1, 8.27, 8.96], [0.51, 8.45, 3.04], [8.94, 8.89, 4.58], [4.77, 11.06, 4.11], [7.35, 10.05, 6.55], [5.71, 4.36, 6.09], [7.67, 10.44, 10.51], [7.59, 2.65, 5.04]], "Si": [[1.27, 6.05, 10.79], [6.01, 10.25, 7.44], [9.08, 7.46, 5.39], [8.43, 2.67, 8.53], [10.04, 0.57, 7.22], [4.34, 5.26, 6.02], [8.93, 3.52, 2.24], [2.65, 10.6, 9.2], [1.53, 8.31, 1.74], [2.51, 1.63, 1.72], [6.03, 10.19, 3.54], [0.7, 3.69, 3.27], [7.43, 1.65, 3.74], [2.29, 2.84, 4.83], [1.42, 7.88, 8.46], [4.42, 0.65, 5.51], [9.63, 7.72, 8.42], [6.24, 7.12, 4.43], [0.66, 10.91, 0.14], [3.65, 4.28, 0.45], [10.42, 4.95, 8.75], [9.21, 10.08, 9.92], [6.9, 0.64, 9.97], [8.33, 10.25, 5.25], [7.47, 5.93, 1.87], [6.52, 2.97, 6.24], [1.84, 0.41, 6.59]], "Zr": [[5.66, 4.69, 8.71], [6.82, 8.07, 10.36], [4.0, 9.75, 1.07], [5.7, 2.73, 1.05], [1.05, 5.3, 5.78], [4.32, 7.51, 8.81], [10.78, 6.36, 2.69], [3.41, 6.33, 3.27], [0.8, 8.4, 5.13]]}}, "density": {"method": "The volume that VASP's r²SCAN+rVV10 gave after the learned potential's quench.", "known_error": "It was 4% from the measured density (root mean square) in 45 oxide glasses and dense films.", "g_per_cm3": 3.09}, "thermal_conductivity": {"method": "Calculated by the harmonic theory of Allen and Feldman, in r²SCAN+rVV10 without spin, by our plane-wave PAW DFT code. That relaxed the cell's atoms again at its volume, to 0.003 eV/Å, and found its force constants by perturbation theory, at 500 eV and Γ. They were interpolated to 4×4×4 wavevectors, with the long-ranged forces of the Born charges. A mode's diffusivity sums its couplings to the others by the heat flux, and we gave that sum's delta function a Gaussian's standard deviation of 1.5 meV, which is four spacings of the lower half of the modes. The modes have Bose–Einstein statistics, and the structure is frozen at every temperature. Anharmonicity, the long free paths of sound waves, any electrons' heat and a film's interfaces are left out.", "known_error": "It usually reads low, and it failed its check on films. For about 55 bulk oxide glasses at room temperature, it gave a median 0.8 of the measured value, and 0.65 to 1.1 for eight in ten. About a quarter of those were measured as diffusivities, which we multiplied by our own heat capacities. For 19 oxide and nitride films the median was 0.8 too, but that range was 0.5 to 1.6, and it predicted the changes between one laboratory's films no better than assuming none. In–Zn and In–Ga–Zn oxides read 0.45 to 0.75, and no oxide of Hf or Zr could be checked. Other temperatures are nearly unchecked, and the cold values can be much lower still, as Si₃N₄'s was at 100 K.", "at_300_k_w_per_m_k": 0.817, "along_x_y_and_z_at_300_k_w_per_m_k": [0.8, 0.907, 0.745], "by_temperature_w_per_m_k": {"100 K": 0.403, "150 K": 0.561, "200 K": 0.672, "250 K": 0.755, "300 K": 0.817, "400 K": 0.905, "500 K": 0.96, "600 K": 0.996}}, "dielectric_response": {"method": "Perturbation theory in r²SCAN+rVV10 by our DFT code, on a shifted 2×2×2 mesh, with the ions' part from the harmonic modes at Γ. One soft mode can dominate that part in a cell.", "known_error": "These weren't themselves checked against measurements. In 356 oxide cells both constants were a median 2% above those of a method in VASP, whose static constant erred by about 25% against measured oxides. That one was 1.6 to 1.8 times too high for five of nine films with much La or Zr, and only 0.4 to 0.6 of the four highest measured constants, those of Nb₂O₅, SrTa₂O₆, LaLuO₃ and a bismuth borate.", "electronic_dielectric_constant": 3.13, "static_dielectric_constant": 7.62, "mean_born_charges_e": {"N": -2.34, "O": -1.94, "Si": 3.38, "Zr": 4.37}}, "run_times": ["r²SCAN+rVV10 relaxation, perturbation theory with a field and Allen–Feldman sums in our DFT code (100 atoms): 430 s on 16 vCPUs (AMD EPYC)."]}